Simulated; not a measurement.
{"formula": "Ag2BeSnS4", "space_group": "I-4", "property": "band gap", "method": {"name": "HSE06, without phonons or spin–orbit coupling, but for the values that name the coupling", "program": "dft", "known_error": "In our tests on 80 compounds of Cu or Ag, HSE06 missed the measured gap by 0.35 eV on average, and was usually too narrow."}, "notes": ["The change that spin–orbit coupling makes to the gap is from HSE06 made self-consistent with it."], "structure": {"cell": {"a": 5.734, "c": 10.321}, "sites": [["Ag", "2a", 0, 0, 0], ["Ag", "2c", 0, 0.5, 0.25], ["Be", "2b", 0, 0, 0.5], ["Sn", "2d", 0, 0.5, 0.75], ["S", "8g", 0.2079, 0.2273, 0.6133]], "relaxed_in": "r²SCAN", "starting_structure": "a calculated one from the Alexandria database"}, "values": {"band_gap_eV": 2.08, "gap_type": "direct", "valence_top_at": "Γ", "conduction_bottom_at": "Γ", "least_direct_gap_eV": 2.08, "band_gap_with_spin_orbit_eV": 2.07, "least_direct_gap_with_spin_orbit_eV": 2.07}, "ground_state": {"method": "r²SCAN", "program": "dft", "energy_above_hull_meV_per_atom": 2, "band_gap_eV": 1.41, "band_gap_with_spin_orbit_eV": 1.4, "magnetic_order": "none"}, "run_times": {"this_property": ["HSE06 single point with band energies (8 atoms, 5×5×5 k-mesh, bands at 3 k-points): 41 s on 16 vCPUs (AMD EPYC).", "HSE06 single point (8 atoms, 3×3×3 k-mesh): 7 s on 16 vCPUs (AMD EPYC).", "HSE06+SOC single point (8 atoms, 3×3×3 k-mesh): 29 s on 16 vCPUs (AMD EPYC).", "Together these used 21 vCPU-minutes."]}}